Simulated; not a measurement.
{"formula": "BeTe", "space_group": "F-43m", "property": "relaxed structure and ground state", "method": {"name": "PBE0", "program": "dft", "in_general": "The crystal is relaxed with density functional theory in a plane-wave PAW code, using PBE0, a hybrid functional with a quarter of exact exchange, with spin. DFT starts from a learned potential's guess (PET-MAD or PET-OMat) where that lies near the starting structure, and from the starting structure too where the guess goes far. A few collinear magnetic orders are tried wherever a moment survives, and the relaxation keeps the starting symmetry unless such an order lowers it. All this is at 0 K, for perfectly ordered crystals, without zero-point energy, spin–orbit coupling, a Hubbard U or long-range dispersion forces. Here r²SCAN relaxes each crystal first and searches its magnetic orders. PBE0 then relaxes it again on a coarser k-mesh, and its energy is corrected to the usual mesh by the change that r²SCAN shows between the two. In HSE06, where we tested it, that leaves an error of about 2 meV per atom in an insulator, and up to 20 in a metal. Where both functionals give a crystal no moments and a gap of over 0.15 eV, and r²SCAN shows that the coarser mesh displaces its structure, that is corrected in the same way.", "caveats": ["Spin–orbit coupling, which is left out, may narrow this gap. In our tests on 257 tellurides, pooled over methods from PBE and r²SCAN to hybrids and G₀W₀, it took 0.2 eV off the gap in the median, and up to 0.6."]}, "values": {"volume_Å3_per_atom": 22.36, "density_g_per_cm3": 5.07, "formation_energy_eV_per_atom": -0.505, "band_gap_eV": 3.32, "least_direct_gap_eV": 5.15, "magnetic_order": "none"}, "structure": {"cell": {"a": 5.634}, "sites": [["Be", "4a", 0, 0, 0], ["Te", "4c", 0.25, 0.25, 0.25]], "relaxed_in": "PBE0", "starting_structure": "a calculated one from the Materials Project", "before_relaxation": {"space_group": "F-43m", "cell": {"a": 5.663}, "sites": [["Be", "4a", 0, 0, 0], ["Te", "4c", 0.25, 0.25, 0.25]]}}, "notes_on_the_results": {"notes": ["Relaxed BeTe: space group F-43m, 2 atoms in the primitive cell, 22.36 Å³ per atom, 5.07 g/cm³", "Neighbours: Be has 4 Te at 2.44 Å [BeTe₄ tetrahedron]. Te has 4 Be at 2.44 Å. The shortest Be–Be distance is 3.98 Å.", "Formation energy: −0.505 eV per atom, from hcp Be (space group P6_3/mmc) and trigonal Te (space group P3_121).", "Magnetism: no moments.", "r²SCAN had relaxed the crystal to 22.64 Å³ per atom.", "Band gap (PBE0): 3.32 eV, indirect, from Γ to X. The least direct gap is 5.15 eV, at Γ. Spin–orbit coupling, which is left out, may narrow this gap. In our tests on 257 tellurides, pooled over methods from PBE and r²SCAN to hybrids and G₀W₀, it took 0.2 eV off the gap in the median, and up to 0.6. On this structure r²SCAN's gap is 2.34 eV, and its least direct gap is 4.03 eV."]}, "run_times": {"this_calculation": ["r²SCAN single point, 4 runs (2 atoms): from 1 s (9×9×9 k-mesh) to 4 s (6×6×6 k-mesh, spin-polarised) on 4 vCPUs, summing to 7 s.", "r²SCAN relaxation (2 atoms, 6×6×6 k-mesh, 3 steps): 2 s on 4 vCPUs (Intel Xeon 6975P-C).", "PBE0 relaxation (2 atoms, 5×5×5 k-mesh, 4 steps): 9 s on 16 vCPUs (Intel Xeon).", "r²SCAN single point with band energies, 2 runs (2 atoms, 6×6×6 k-mesh): 2 s (bands at 11 k-points) and 5 s (bands at 68 k-points) on 4 vCPUs (Intel Xeon).", "PBE0 single point (2 atoms, 6×6×6 k-mesh): 10 s on 16 vCPUs (Intel Xeon).", "Together these used 6.1 vCPU-minutes."]}}